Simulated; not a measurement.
{"formula": "Mg5Cu6Al", "space_group": "Immm", "property": "Bader charges", "method": {"name": "r²SCAN, with Bader's analysis of the density", "program": "our DFT code", "known_error": "In our tests on over 100 crystals, our DFT code's and VASP's mean charges of an element differed by 0.01 e in the median, and by about 0.3 e at most, in perchlorates, where our DFT code's match a calculation with all the electrons."}, "notes": ["Sites are numbered by element in the order of the structure's list, and are given only where an element's atoms differ by 0.05 e or more.", "A Bader charge is not an oxidation state: in a salt it's usually smaller, and in an alloy it also counts how the atoms share the space.", "Our own script averages the atoms' charges, and gives any maximum of the density on a bond between two like atoms of a non-metal or metalloid to those atoms.", "Electrons between the atoms, as in an electride, count as an atom's unless the density has a maximum there."], "values": {"mean_charges_e": {"Mg": 1.56, "Cu": -1.51, "Al": 1.25}, "charges_of_unlike_sites_e": {"Cu1": -1.33, "Cu2": -1.59}, "mean_basin_volumes_Å3": {"Mg": 5.8, "Cu": 23.1, "Al": 9.7}}, "structure": {"cell": {"a": 4.35, "b": 6.213, "c": 13.098}, "sites": [["Mg", "2a", 0, 0, 0], ["Mg", "4i", 0, 0, 0.3248], ["Mg", "4j", 0.5, 0, 0.1639], ["Cu", "4h", 0, 0.2229, 0.5], ["Cu", "8l", 0, 0.2653, 0.158], ["Al", "2d", 0.5, 0, 0.5]], "relaxed_in": "r²SCAN", "starting_structure": "a calculated one from the Alexandria database"}, "ground_state": {"method": "r²SCAN", "program": "our DFT code", "energy_above_hull_meV_per_atom": 62, "magnetic_order": "none"}, "run_times": {"this_property": ["Our DFT code, r²SCAN single point with Bader charges (12 atoms, 480 k-points): 36 s on 4 vCPUs (Intel Xeon)."]}}